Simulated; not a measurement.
{"formula": "TlNdS2", "space_group": "R-3m", "property": "point defect", "of": {"defect": "Tb on Nd's site"}, "method": {"name": "HSE06 supercell at one k-point, with the atoms held where r²SCAN+rVV10 left them after a search in PBEsol, and corrected for its size, with the 4f electrons of Tb held in the core, as many as Tb³⁺ has", "program": "VASP 6.6.1, with our DFT code for the band gap and the permittivities, and pydefect 0.10.1 for the correction", "known_error": "This sort of defect wasn't checked systematically, but donors' levels deeper than 0.1 eV were 0.3 eV from measured ones on average, and anion vacancies' 0.5 eV; any level at which the 4f shell of Tb gains or loses an electron is missing, and so is any charge that needs one."}, "notes": ["Charges from +2 to −2 were calculated, in a supercell of 48 atoms whose images lie 11.4 Å apart. There, at one mean-value k-point, away from Γ, VASP relaxed 15 defect structures with PBEsol, and then, with r²SCAN+rVV10, the best at each charge that the defect held. A relaxation stops, often at its first step in the second functional, once it is predicted to gain under 4 meV more in the first or 8 meV in the second, and that gain is counted. One that runs out of steps may have up to 50 meV left. The size correction (after Kumagai and Oba) uses a static permittivity of 20 to 27 by axis.", "The 4f electrons of Tb are held in the core, so any band edge, level or trapping that they would bring is left out.", "An electron that might trap itself beside it wasn't sought. Only the nearest neighbours are listed, so longer bonds may be left out.", "The remaining notes are on the crystal's structure and ground state.", "Nd is calculated as trivalent, with its 4f electrons held in the core, so their moment and levels are left out. Its PAW file is pslibrary's, regenerated with an added f projector that was set by agreement with VASP.", "The gap in r²SCAN+rVV10 is typically 20 to 30% too narrow, by our tests.", "The ground state's values with spin–orbit coupling are our DFT code's without it, plus the changes that VASP finds in r²SCAN, since our DFT code can't add it with our PAW files that hold 4f electrons in the core."], "values": {"host_band_gap_eV": 2.16, "stable_charges": [0], "transition_levels": []}, "structure": {"cell": {"a": 4.145, "c": 22.288}, "sites": [["Tl", "3a", 0, 0, 0], ["Nd", "3b", 0, 0, 0.5], ["S", "6c", 0, 0, 0.2358]], "relaxed_in": "r²SCAN+rVV10", "starting_structure": "a calculated one from the Materials Project"}, "ground_state": {"method": "r²SCAN+rVV10", "program": "our DFT code", "energy_above_hull_meV_per_atom": 0, "magnetic_order_without_4f_moments": "none"}, "notes_on_the_results": {"notes": ["VASP then ran HSE06 on one of the defect's structures and on the perfect cell, with the atoms held. Those are the states that were stable in r²SCAN or might become so, and the hybrid hasn't tested any other charge. The valence-band top is the perfect cell's highest level, moved by r²SCAN's step from its k-point to the true top, and the gap of 2.2 eV is HSE06's by our DFT code. These values leave out spin–orbit coupling, which hardly changes the ground state's gap. The 4f electrons of Nd are held in the core, so any band edge, level or trapping that they would bring is left out.", "The defect is neutral at every Fermi level, with no level found in the gap. No positive state was found to be stable in the gap. No negative state was found to be stable in the gap.", "Counting from the valence-band top, the study from r²SCAN+rVV10's energies, in the same gap, has no level in the gap.", "At a charge of 0, it has 6 S at 2.77 Å, where Nd had 6 S at 2.85 Å."]}, "run_times": {"this_property": ["Our DFT code, r²SCAN single point, 2 runs (4 atoms): 5 s (100 k-points) and 6 s (392 k-points) on 4 vCPUs (AMD EPYC).", "Our DFT code, r²SCAN single point with band energies, 3 runs (4 atoms): from 6 s (100 k-points, bands at 42 k-points) to 8 s (100 k-points, bands at 68 k-points) on 4 vCPUs (AMD EPYC), summing to 20 s.", "Our DFT code, HSE06 single point with band energies, 2 runs (4 atoms, 100 k-points): 2.1 min (bands at 1 k-point) and 2.5 min (bands at 3 k-points) on 16 vCPUs (AMD EPYC).", "Our DFT code, r²SCAN DFPT Γ-point phonons, permittivity and Born charges with their ground state (4 atoms, 196 k-points, 256-point k-mesh for the field's response in a reduced basis, 1,920-point k-mesh for the sum of the electric susceptibility): 4.1 min on 4 vCPUs (AMD EPYC).", "pydefect, finite-size charge corrections, 14 runs: 2 s each on 4 vCPUs (AMD EPYC), summing to 28 s.", "Its runs, timed or not, include those on the perfect crystal, and the semilocal search for the defect's structures."]}}